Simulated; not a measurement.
{"material": "amorphous Ta₅₃Ti₂₈Nb₁₁Si₈ oxide", "nominal_atomic_percent": {"Nb": 3.31, "O": 69.88, "Si": 2.41, "Ta": 15.96, "Ti": 8.43}, "how_its_cells_were_made": "The learned potential PET-MAD-S 1.6 cooled 6 melts of about 100 atoms (starting temperature 3800 to 4500 K) at 83 to 99 K/ps, with its pressure corrected to DFT's, to 45% of their starting temperature, and then to 300 K in a few ps. VASP, in r²SCAN+rVV10 without spin, then relaxed each glass's atoms and volume at 0 K. Springs kept the hot anions from pairing. So fast a quench leaves more disorder than a real glass has, and the composition may really crystallise or unmix.", "cell": "Number 6 of 6. One cell's values scatter about the glass's.", "atoms_in_the_cell": {"Nb": 4, "O": 70, "Si": 2, "Ta": 16, "Ti": 8}, "structure": {"method": "A learned potential's quench, last relaxed in r²SCAN+rVV10 by our DFT code.", "cubic_cell_side_angstrom": 11.0, "positions_angstrom": {"Nb": [[0.31, 0.64, 4.52], [2.96, 6.03, 6.01], [3.61, 0.24, 0.23], [4.29, 3.73, 10.13]], "O": [[4.62, 1.03, 7.7], [6.08, 7.21, 10.49], [1.0, 8.98, 0.15], [0.19, 1.06, 9.07], [4.53, 3.72, 8.22], [11.0, 9.35, 8.57], [4.62, 10.57, 9.85], [0.41, 2.85, 0.3], [4.52, 10.55, 3.65], [7.95, 0.29, 2.24], [7.79, 6.92, 5.9], [10.33, 2.43, 3.14], [0.34, 0.31, 6.5], [4.6, 9.8, 6.11], [3.41, 1.46, 5.38], [8.68, 7.24, 0.0], [4.37, 7.22, 1.58], [9.26, 0.8, 4.87], [6.62, 0.13, 5.07], [1.36, 4.1, 2.6], [6.14, 8.56, 4.33], [7.54, 1.62, 10.97], [9.95, 8.61, 6.56], [8.32, 4.64, 7.87], [4.21, 1.36, 1.61], [6.44, 4.79, 5.44], [10.65, 7.42, 4.48], [1.74, 7.69, 6.36], [6.55, 2.47, 6.95], [7.57, 2.54, 4.62], [2.4, 9.99, 7.82], [9.15, 10.36, 9.69], [7.22, 9.48, 0.14], [7.55, 3.13, 2.28], [3.38, 9.77, 1.28], [3.27, 8.02, 10.06], [10.2, 5.26, 1.88], [3.26, 6.27, 7.85], [2.3, 4.09, 10.36], [5.24, 8.62, 8.27], [1.04, 9.78, 4.87], [1.73, 0.5, 10.82], [10.38, 6.08, 7.49], [2.05, 2.28, 7.82], [1.94, 6.21, 0.95], [1.76, 8.23, 2.65], [6.39, 3.82, 9.58], [10.1, 0.11, 0.71], [9.26, 2.07, 7.14], [4.87, 2.75, 3.72], [0.52, 2.59, 5.4], [7.92, 10.67, 7.33], [4.3, 5.64, 10.44], [7.89, 8.19, 8.78], [7.3, 5.41, 1.01], [5.29, 3.83, 0.79], [5.71, 5.4, 3.08], [5.87, 6.03, 7.95], [9.72, 4.96, 4.85], [0.13, 3.54, 8.57], [9.85, 8.11, 2.05], [7.85, 6.72, 3.25], [3.52, 4.2, 6.0], [10.58, 10.6, 3.13], [1.84, 1.08, 3.37], [8.94, 3.98, 10.35], [4.42, 6.7, 5.14], [10.92, 5.61, 10.31], [3.49, 2.01, 10.13], [1.38, 5.29, 5.07]], "Si": [[7.47, 8.07, 10.37], [5.53, 9.98, 4.81]], "Ta": [[7.77, 1.21, 6.24], [3.71, 1.21, 3.48], [9.63, 6.61, 5.88], [6.43, 6.69, 4.5], [0.12, 8.73, 3.23], [7.41, 3.52, 0.19], [8.6, 1.71, 3.21], [4.59, 7.05, 9.02], [0.12, 10.4, 10.31], [2.67, 7.96, 0.88], [0.79, 4.73, 0.79], [6.58, 4.36, 7.53], [4.23, 10.22, 7.92], [3.61, 2.5, 6.93], [0.28, 4.06, 4.15], [0.88, 9.25, 6.79]], "Ti": [[8.89, 6.53, 1.69], [5.46, 5.9, 1.01], [9.0, 9.41, 8.1], [8.26, 10.98, 0.38], [0.01, 1.98, 7.44], [1.46, 2.35, 9.96], [10.01, 4.88, 8.95], [6.3, 3.75, 3.76]]}}, "density": {"method": "The volume that VASP's r²SCAN+rVV10 gave after the learned potential's quench.", "known_error": "It was 4% from the measured density (root mean square) in 45 oxide glasses and dense films.", "g_per_cm3": 6.02}, "thermal_conductivity": {"method": "Calculated by the harmonic theory of Allen and Feldman, in r²SCAN+rVV10 without spin, by our plane-wave PAW DFT code. That relaxed the cell's atoms again at its volume, to 0.003 eV/Å, and found its force constants by perturbation theory, at 500 eV and Γ. They were interpolated to 4×4×4 wavevectors, with the long-ranged forces of the Born charges. A mode's diffusivity sums its couplings to the others by the heat flux, and we gave that sum's delta function a Gaussian's standard deviation of 1.1 meV, which is four spacings of the lower half of the modes. The modes have Bose–Einstein statistics, and the structure is frozen at every temperature. Anharmonicity, the long free paths of sound waves, any electrons' heat and a film's interfaces are left out.", "known_error": "It usually reads low, and it failed its check on films. For about 55 bulk oxide glasses at room temperature, it gave a median 0.8 of the measured value, and 0.65 to 1.1 for eight in ten. About a quarter of those were measured as diffusivities, which we multiplied by our own heat capacities. For 19 oxide and nitride films the median was 0.8 too, but that range was 0.5 to 1.6, and it predicted the changes between one laboratory's films no better than assuming none. In–Zn and In–Ga–Zn oxides read 0.45 to 0.75, and no oxide of Hf or Zr could be checked. Other temperatures are nearly unchecked, and the cold values can be much lower still, as Si₃N₄'s was at 100 K.", "cautions": ["Some of these results are doubtful; see the notes after them."], "at_300_k_w_per_m_k": 0.75, "along_x_y_and_z_at_300_k_w_per_m_k": [0.712, 0.793, 0.745], "by_temperature_w_per_m_k": {"100 K": 0.379, "150 K": 0.519, "200 K": 0.62, "250 K": 0.695, "300 K": 0.75, "400 K": 0.822, "500 K": 0.865, "600 K": 0.892}, "notes_on_the_results": {"cautions": ["In this cell, some interpolated modes away from Γ are imaginary, and are left out."]}}, "dielectric_response": {"method": "Perturbation theory in r²SCAN+rVV10 by our DFT code, on a shifted 2×2×2 mesh, with the ions' part from the harmonic modes at Γ. One soft mode can dominate that part in a cell.", "known_error": "These weren't themselves checked against measurements. In 356 oxide cells both constants were a median 2% above those of a method in VASP, whose static constant erred by about 25% against measured oxides. That one was 1.6 to 1.8 times too high for five of nine films with much La or Zr, and only 0.4 to 0.6 of the four highest measured constants, those of Nb₂O₅, SrTa₂O₆, LaLuO₃ and a bismuth borate.", "electronic_dielectric_constant": 4.5, "static_dielectric_constant": 21.9, "mean_born_charges_e": {"Nb": 6.03, "O": -2.52, "Si": 4.37, "Ta": 6.45, "Ti": 5.0}}, "run_times": ["r²SCAN+rVV10 relaxation, perturbation theory with a field and Allen–Feldman sums in our DFT code (100 atoms): 561 s on 16 vCPUs (AMD EPYC)."]}